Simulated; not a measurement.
{"formula": "Na3La2US6", "space_group": "C2/m", "property": "magnetic ordering temperature, exchange couplings and magnons", "method": {"name": "r²SCAN fit to collinear orders' energies, with a classical Monte Carlo", "program": "The DFT code and UppASD 6.0.2", "known_error": "Our tests had too few crystals with such spins to give its error."}, "notes": ["The couplings are from the energies of collinear orders, with the relaxed crystal held. 10 runs were made, in cells of up to 24 atoms. The k-meshes have 36 to 48 points.", "The Curie–Weiss temperature is much rougher than an ordering temperature, and can have the wrong sign where couplings compete.", "With the same couplings, quantum spins S would have mean-field and Curie–Weiss temperatures (S + 1)/S times as large as these classical ones.", "The remaining notes are on the crystal's structure and ground state.", "A partly filled 5f shell has several states in r²SCAN, and a calculation can end in one that is up to 0.1 eV per atom above the lowest, with another gap and another ranking of the magnetic orders.", "The ground state's moments on uranium are the spins alone, without the orbital moments that spin–orbit coupling brings. The real moments on uranium, and their order, may be quite different, or they may vanish.", "r²SCAN puts the filled 5f levels of uranium too high and the empty ones too low, so the real gap may be much wider than r²SCAN's.", "With spin–orbit coupling a gap in r²SCAN is usually too narrow, so it needn't be nearer the real one than the gap without.", "r²SCAN can choose the wrong magnetic order, or give one to a crystal that really has none."], "caution": "Some of these results are doubtful; see the notes after them.", "structure": {"cell": {"a": 17.929, "b": 4.183, "c": 8.202, "beta": 101.59}, "sites": [["Na", "2a", 0, 0, 0], ["Na", "4i", 0.3334, 0, 0.6678], ["La", "4i", 0.3342, 0, 0.169], ["U", "2c", 0, 0, 0.5], ["S", "4i", 0.1611, 0, 0.5855], ["S", "4i", 0.1691, 0, 0.0765], ["S", "4i", 0.4985, 0, 0.2642]], "relaxed_in": "r²SCAN", "starting_structure": "a calculated one from the Alexandria database"}, "values": {"neel_temperature_K": null}, "ground_state": {"method": "r²SCAN", "program": "dft", "energy_above_hull_meV_per_atom": 5, "magnetic_order": "antiferromagnetic"}, "notes_on_the_results": {"notes": ["Those differ slightly, which adds to the error of any difference between the runs, and can by itself fail a check.", "Because of the f moments of U, none of the figures below is given as a value.", "They are fitted to E = −Σ J e·e over pairs of unit vectors, so a positive J favours parallel spins. There are 3 couplings, out to 9.2 Å, which take in those of longer bonds. Of the couplings, 2 are too small to tell from none, and taken as none. The fit has no separate term for one bond within that reach, at 8.37 Å, so its coupling is either missing or taken in by others. The model lacks a coupling between spins two steps apart along a row of neighbours, at 8.4 Å, which no order in a merely doubled cell can show. The fit misses the energies by 0.17 meV per spin, where those energies span 7.7 meV per spin. So large a misfit could hide weak couplings that matter, so the results are rough. The spins are U 3.0 μB, by the orders' net moments. Spin–orbit coupling is left out, and the functional describes the f moments of U badly, so what follows may be far from the truth. One of the orders lies 7.4 meV per spin below the calculated order.", "The chief couplings in meV, each with the first atom's number of such neighbours and how their spins lie: U–U +3.70 (2 at 4.18 Å, opposed).", "All of one atom's couplings add up to: U −7.41 meV. In such a sum each counts as positive where it favours this order. In the model, parallel spins lie 7.4 meV per spin below this order, with the structure held.", "Cooled in UppASD, the model ends in a spiral or canted state, 7.4 meV per spin below this order. In that state the U–U pairs at 4.18 Å that are opposed in this order have a mean cosine of +1.00.", "In a classical Monte Carlo (UppASD) it is disordered even at a twenty-fifth of the 29 K of mean field, so no ordering temperature or magnons are given. Its couplings of over a twentieth of the strongest join the spins only into chains. The Curie–Weiss temperature is +29 K for these classical spins."]}, "run_times": {"this_property": ["r²SCAN single point, 4 runs (24 atoms, spin-polarised): from 24 s (36 k-points) to 42 s (48 k-points) on 16 vCPUs, summing to 2.3 min.", "r²SCAN single point, 6 runs (24 atoms, spin-polarised): from 75 s to 2.1 min (both of those: 40 k-points) on 16 vCPUs (Intel Xeon), summing to 9.5 min.", "UppASD, classical Heisenberg Monte Carlo temperature scan with the model's ground state (2 spins and 2 couplings per cell, supercells of some thousands of spins): 21 s on 16 vCPUs (AMD EPYC).", "Together these used 3.2 vCPU-hours."]}}